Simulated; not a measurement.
{"formula": "AlH2Cl3", "space_group": "Cmcm", "property": "refractive index and optical absorption", "method": {"name": "r²SCAN+rVV10 by independent particles, moved to HSE06's gap, without excitons, local fields, phonons or spin–orbit coupling", "program": "dft", "known_error": "In our tests on 54 crystals with direct gaps over 1.2 eV, it missed the refractive index measured below the gap by 3% on average, while Abbe numbers were about a quarter too high, and absorption near the edge was often only half the measured."}, "notes": ["Local fields would lower the index and the absorption most for light polarised perpendicular to its chains.", "The onsets rest on HSE06's gap, which is too narrow in such halides, and leave out excitons, which lower a real edge and so take back part of that error. In our tests on five, that gap lay from 1.5 eV under the measured edge of absorption to 0.3 above it.", "Coordinates of k are in the reciprocal axes of the conventional cell.", "The remaining notes are on the crystal's structure and ground state.", "The gap of a halide in r²SCAN+rVV10 is typically 25 to 35% too narrow, by our tests."], "caution": "The crystal's structure or ground state is in some doubt; see the notes after the results.", "structure": {"cell": {"a": 6.743, "b": 10.934, "c": 6.403}, "sites": [["Al", "4c", 0, 0.0555, 0.25], ["H", "8g", 0.0554, 0.7641, 0.25], ["Cl", "4c", 0, 0.2476, 0.25], ["Cl", "8e", 0.2285, 0, 0]], "relaxed_in": "r²SCAN+rVV10", "starting_structure": "a calculated one from the Alexandria database"}, "values": {"refractive_index_at_long_wavelengths": 1.64, "electronic_permittivity": 2.7, "refractive_index_at_589_nm": 1.66, "refractive_index_at_589_nm_by_polarisation": {"along a": 1.67, "along b": 1.63, "along c": 1.68}, "birefringence_at_long_wavelengths": 0.045, "birefringence_at_589_nm": 0.048, "abbe_number": 51, "onset_of_direct_absorption_at_1_per_μm_eV": 6.28, "onset_above_band_gap_eV": 0.55, "onset_of_direct_absorption_at_10_per_μm_eV": 7.86, "direct_absorption_at_589_nm_per_μm": 0, "efficiency_of_an_ideal_solar_cell_0.5_μm_thick_by_direct_absorption_percent": 0.0}, "ground_state": {"method": "r²SCAN+rVV10", "program": "dft", "energy_above_hull_meV_per_atom": 54, "magnetic_order": "none"}, "notes_on_the_results": {"notes": ["Every transition is moved up by 0.84 eV, which makes the least direct gap 5.76 eV, as in HSE06. The band gap in HSE06 is 5.73 eV, and without phonons nothing is absorbed between the two.", "The transition across r²SCAN+rVV10's least direct gap, at the zone-boundary point k = (0, 1, 0), is forbidden or nearly so: its Kane energy 2|p|²/m is under 0.01 eV. The first transition at that point whose mean Kane energy is 1 eV or more lies 2.32 eV higher.", "Direct absorption that is under 1 per μm, but can still matter in a thick piece, begins at the least direct gap of 5.76 eV.", "Some polarisation reaches 1 per μm at 6.14 eV, and at 6.96 eV all of them do, a spread of 0.82 eV. By axis, it is first reached at 6.28 eV along a, 6.91 eV along b and 6.14 eV along c.", "Up to 13 eV, the mean ε₂, smoothed by 0.1 eV, has peaks of 6.0 at 10.3 eV and 5.3 at 11.5 eV.", "The remaining notes are on the crystal's structure and ground state.", "The crystal's relaxation moved far from the starting structure."]}, "run_times": {"this_property": ["HSE06 single point with band energies (12 atoms, 3×3×3 k-mesh, bands at 5 k-points): 10 s on 16 vCPUs (Intel Xeon).", "r²SCAN+rVV10 single point with independent-particle optics (12 atoms, 72 k-points, 36-point k-mesh for the optics, 72 bands, k·p interpolation between the k-points): 46 s on 4 vCPUs (Intel Xeon).", "r²SCAN+rVV10 single point with independent-particle optics (12 atoms, 72 k-points, 1 k-point for the optics, 28 empty bands): 23 s on 4 vCPUs (Intel Xeon).", "Together these used 7.3 vCPU-minutes."]}}